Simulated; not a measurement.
{"formula": "Cr2AlB2", "space_group": "Cmmm", "property": "surface energy and work function", "of": {"face": "(0 1 0)", "terminations": ["Al, with Cr at 1.63 Å beneath it as cut", "Cr, with B at 0.63 Å beneath it as cut"]}, "method": {"name": "r²SCAN on a slab", "program": "dft", "known_error": "In our r²SCAN tests on four faces of Fe and Ni, work functions were 0.25 to 1.0 eV too low, and Fe's mean surface energy matched measurement; other magnets' are untested."}, "notes": ["The slab was started in the crystal's magnetic order, and no other was tried at the face.", "The surface stress is rough: in our test on one face of a metal, it went from 0.8 to 1.9 N/m with the mesh and the thickness.", "The moments are sizes, for each element's outermost atoms, however deep those lie. Each is within a sphere whose radius is about 0.4 of its atom's shortest bond, so a change in that bond at the face changes the value by that alone.", "The cut breaks 46.8 Cr–Al (2.63 Å) and 11.7 Al–B (2.26 Å) bonds per nm², for the two new faces together.", "The slab's two sides differ, so its energy and stress are their means, and any pair of numbers is in the order of the terminations.", "The slab is bare and stoichiometric. A learned potential (PET-OMat) chose its cut and starting positions, from which r²SCAN relaxed it, with its middle held. A reconstruction may have been missed, and no other thickness was tried.", "The remaining notes are on the crystal's structure and ground state.", "r²SCAN can give a metal moments that are too large, or that the real one lacks, and can choose the wrong order."], "structure": {"cell": {"a": 2.917, "b": 10.998, "c": 2.928}, "sites": [["Cr", "4i", 0, 0.1478, 0], ["Al", "2c", 0.5, 0, 0.5], ["B", "4j", 0, 0.2945, 0.5]], "relaxed_in": "r²SCAN", "starting_structure": "a calculated one from the Materials Project", "slab": {"atoms": 20, "thickness_A": 11.0, "surface_cell": {"a": 4.13, "b": 4.13, "gamma": 90.2}}}, "values": {"mean_surface_energy_J_per_m2": 2.37, "work_function_eV": [3.59, 4.04], "mean_tensile_surface_stress_averaged_over_directions_N_per_m": 0.2, "outer_atoms_move_out_from_slab_middle_A": [{"Al": -0.02}, {"Cr": -0.01}], "moment_within_spheres_of_topmost_atoms_μB": [{"Cr": 0.87}, {"Cr": 2.25}], "their_moment_within_spheres_in_the_crystal_μB": [{"Cr": 0.76}, {"Cr": 0.76}]}, "ground_state": {"method": "r²SCAN", "program": "dft", "energy_above_hull_meV_per_atom": 0, "magnetic_order": "antiferromagnetic"}, "run_times": {"this_property": ["The learned potential PET-OMat, first guess at the structure, which DFT may not use (10 atoms): 8 s on 4 vCPUs (AMD EPYC).", "The learned potential PET-OMat, screening and relaxations of candidate slabs, 4 runs: from 37 s (at most 96 atoms, 1 face) to 2.2 min (at most 96 atoms, 12 faces) on 16 vCPUs (AMD EPYC), summing to 4.7 min.", "r²SCAN relaxation in a fixed cell, 5 runs (spin-polarised, cell with vacuum): from 35 s (20 atoms, 81 k-points, 5 steps) to 3.3 min (80 atoms, 28 k-points, 7 steps) on 16 vCPUs, summing to 8.8 min.", "r²SCAN single point, 10 runs (spin-polarised): from 24 s (10 atoms, 2,352 k-points) to 4.4 min (80 atoms, 50 k-points, cell with vacuum) on 16 vCPUs (Intel Xeon), summing to 15 min.", "Together these used 7.6 vCPU-hours.", "These runs were for 5 cuts of its faces together."]}}